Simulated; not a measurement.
{"formula": "LiInGe", "space_group": "F-43m", "property": "Bader charges", "method": {"name": "r²SCAN, with Bader's analysis of the density", "program": "our DFT code", "known_error": "In our tests on over 100 crystals, our DFT code's and VASP's mean charges of an element differed by 0.01 e in the median, and by about 0.3 e at most, in perchlorates, where our DFT code's match a calculation with all the electrons."}, "notes": ["A Bader charge is not an oxidation state: in a salt it's usually smaller, and in an alloy it also counts how the atoms share the space.", "Our own script averages the atoms' charges, and gives any maximum of the density on a bond between two like atoms of a non-metal or metalloid to those atoms.", "Electrons between the atoms, as in an electride, count as an atom's unless the density has a maximum there."], "caution": "The crystal's structure or ground state is in some doubt; see the notes after the results.", "values": {"mean_charges_e": {"Li": 0.88, "In": 0.28, "Ge": -1.16}, "mean_basin_volumes_Å3": {"Li": 3.9, "In": 27.1, "Ge": 32.1}}, "structure": {"cell": {"a": 6.319}, "sites": [["Li", "4a", 0, 0, 0], ["In", "4b", 0.5, 0.5, 0.5], ["Ge", "4c", 0.25, 0.25, 0.25]], "relaxed_in": "r²SCAN", "starting_structure": "a calculated one from the Materials Project"}, "ground_state": {"method": "r²SCAN", "program": "our DFT code", "energy_above_hull_meV_per_atom": 0, "magnetic_order": "none"}, "notes_on_the_results": {"notes": ["The remaining notes are on the crystal's structure and ground state.", "Learned potentials relaxed some other structures of this formula and put them higher, and DFT didn't calculate them, so one may still be lower.", "The ground state's bands, in r²SCAN, touch or overlap only slightly, and that functional can close a real gap."]}, "run_times": {"this_property": ["Our DFT code, r²SCAN single point with Bader charges (3 atoms, 15×15×15 k-mesh): 6 s on 4 vCPUs (AMD EPYC)."]}}